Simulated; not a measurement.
{"formula": "Cs3As", "space_group": "P6_3cm", "property": "an insulator's quasiparticle gap, as photoemission measures it", "method": {"name": "G₀W₀, starting from the crystal as relaxed in r²SCAN+rVV10", "program": "dft", "settings": {"start": "r²SCAN"}, "as_run": ["G₀W₀ from r²SCAN, by the DFT code, on the structure that r²SCAN+rVV10 relaxed in the DFT code, with the screening's full dependence on frequency and without spin–orbit coupling or phonons."], "by_quantity": ["band gap, least direct gap: G₀W₀ from r²SCAN"], "in_general": "One step of many-body perturbation theory corrects a starting functional's band edges for screened exchange and correlation. Excitons, phonons and spin–orbit coupling, which usually lower absorption edges, are left out. Started from r²SCAN it averaged 0.1 eV above 24 simple solids' measured gaps, and started from HSE06 0.3, scattering by 0.2. From r²SCAN, shallow filled d levels left gaps too narrow, by 1.4 eV in CuCl and 0.5 in ZnO, probably partly because our basis is incomplete. The DFT code calculates the quasiparticle levels. Our own scripts extrapolate them in plane waves and k-points, interpolate the corrections onto the crystal's denser bands, and for heavy atoms may estimate spin–orbit coupling from its effect in r²SCAN."}, "notes": ["G₀W₀ from r²SCAN, by the DFT code, on the structure that r²SCAN+rVV10 relaxed in the DFT code, with the screening's full dependence on frequency and without spin–orbit coupling or phonons."], "values": {"band_gap_by_G₀W₀_from_r²SCAN_in_eV": 0.8, "least_direct_gap_by_G₀W₀_from_r²SCAN_in_eV": 0.85, "excess_of_the_least_direct_gap_over_the_band_gap_by_G₀W₀_from_r²SCAN_in_eV": 0.05}, "structure": {"cell": {"a": 10.652, "c": 11.097}, "sites": [["Cs", "2a", 0, 0, 0], ["Cs", "4b", "1/3", "2/3", 0.1554], ["Cs", "6c", 0.29, 0, 0.2556], ["Cs", "6c", 0.3705, 0, 0.926], ["As", "6c", 0.3271, 0, 0.5894]], "relaxed_in": "r²SCAN+rVV10", "starting_structure": "a measured one from the Crystallography Open Database"}, "notes_on_the_results": {"notes": ["Band gap by G₀W₀: 0.80 eV, indirect, from M to Γ. The least direct gap is 0.85 eV, at Γ. Other k-points, in another valley or along a flat band, lie so near an edge in energy that whether the gap is direct is too close to tell. Taken at face value, the valence band is 0.02 eV lower at A than at M.", "In r²SCAN without rVV10, G₀W₀'s two edge states lie 0.46 eV apart. With bare exact exchange in place of r²SCAN's exchange and correlation they would lie 4.9 eV apart, so screening takes back 4.1 eV. The quasiparticles' weights Z are 0.69 at the top and 0.76 at the bottom.", "Convergence: 27 k-points, with the screening and the empty bands cut off at 100 eV, give an unconverged 0.67 eV. Extrapolating the mesh, from 8 and 27 points, changes that by +0.01 eV. Extrapolating the basis, by runs with harder PAW files and cutoffs of up to 260 eV on a coarser mesh, and by a remainder that is fitted to higher cutoffs in small cells, changes it by +0.12 eV. The numerical error is about ±0.06 eV, mostly from the basis.", "Spin–orbit coupling changes r²SCAN's gap by under 0.02 eV."], "on_the_method": {"caveats": ["The numerical error is about ±0.06 eV, mostly from the basis."], "uncertainty_of_the_calculation": {"band gap": "0.06 eV"}}}, "run_times": {"this_calculation": ["G₀W₀@r²SCAN quasiparticle energies with their ground state, 3 runs (24 atoms): from 20 s (1 k-point, 2,602 bands, 100 eV screening cutoff) to 2.3 min (1 k-point, 2,790 bands, 105 eV screening cutoff) on 16 vCPUs (AMD EPYC), summing to 3.4 min.", "G₀W₀@r²SCAN quasiparticle energies with their ground state, 4 runs (24 atoms): from 69 s (2×2×2 k-mesh, 2,602 bands, 100 eV screening cutoff) to 15 min (1 k-point, 10,507 bands, 260 eV screening cutoff) on 60 vCPUs (AMD EPYC), summing to 23 min.", "r²SCAN+rVV10 single point with band energies (24 atoms, 3×3×3 k-mesh, bands at 5 k-points): 28 s on 16 vCPUs (Intel Xeon).", "r²SCAN single point (24 atoms, 18 k-points): 66 s on 4 vCPUs (Intel Xeon).", "r²SCAN single point (24 atoms, 4×4×4 k-mesh): 15 s on 16 vCPUs (AMD EPYC).", "r²SCAN single point with band energies, 2 runs (24 atoms, 3×3×3 k-mesh): 20 s (bands at 19 k-points) and 31 s (bands at 40 k-points) on 16 vCPUs (AMD EPYC).", "r²SCAN single point with band energies (24 atoms, 3×3×3 k-mesh, bands at 2 k-points): 63 s on 4 vCPUs (Intel Xeon).", "r²SCAN+SOC single point with band energies (24 atoms, 3×3×3 k-mesh, with a search for the band edges over many further k-points): 55 s on 16 vCPUs (AMD EPYC).", "Together these used 25 vCPU-hours."]}}